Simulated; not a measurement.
{"formula": "NaHF2", "space_group": "R-3m", "property": "Seebeck coefficient against doping and temperature", "of": {"carriers": "electrons"}, "method": {"name": "Boltzmann equation at a constant relaxation time, on HSE06's bands with spin–orbit coupling, as our own script fitted them to its levels and r²SCAN's", "program": "The DFT code and BoltzTraP2 26.3.1", "known_error": "In our only tests with gaps over 1 eV in r²SCAN, on three oxides and TiCoSb, whose gaps reach 2.2 eV, it fell short of all 14 measured coefficients, typically by a third."}, "notes": ["BoltzTraP2 interpolated the bands from 236 k-points that symmetry leaves distinct, and misses further points near the edges by about 3 meV.", "Each mass is that of one parabolic band with as many electrons and the same conductivity or Seebeck coefficient.", "The values without an axis are for grains of all orientations side by side.", "While one sign of carrier conducts, the coefficient depends on how the relaxation time changes with energy, and not on its length. The second set of values has scattering in proportion to the density of states, which in doped crystals missed measurements by more, nearly always falling short, and sometimes had the wrong sign.", "The highest power factor is sought among the dopings of 10¹⁷ to 10²¹ per cm³ that give the coefficient the carriers' own sign, and leave the Fermi level within 0.5 eV of the gap.", "Doping only moves the Fermi level in the static crystal's bands, which is crude at 10²¹ per cm³. Phonon drag and polarons are left out, and whether the crystal can be so doped or so heated isn't calculated.", "The remaining notes are on the crystal's structure and ground state.", "The gap of a halide in r²SCAN is typically 25 to 35% too narrow, by our tests."], "caution": "Some of these results are doubtful; see the notes after them.", "structure": {"cell": {"a": 3.427, "c": 13.712}, "sites": [["Na", "3a", 0, 0, 0], ["H", "3b", 0, 0, 0.5], ["F", "6c", 0, 0, 0.4172]], "relaxed_in": "r²SCAN", "starting_structure": "a measured one, of the deuterated compound, from the Crystallography Open Database"}, "values": {"net_doping_per_cm3": [1e+18, 1e+19, 1e+20, 1e+21], "seebeck_coefficient_microvolt_per_K": {"300 K": [-433, -240, -83, null], "600 K": [-522, -326, -145, null], "900 K": [-575, -378, -190, null]}, "seebeck_coefficient_with_scattering_by_density_of_states_microvolt_per_K": {"300 K": [-384, -196, -58, null], "600 K": [-476, -281, -109, null], "900 K": [-528, -332, -149, null]}, "seebeck_coefficient_by_axis_microvolt_per_K": {"a": {"300 K": [-433, -240, -83, null], "600 K": [-523, -326, -146, null], "900 K": [-576, -378, -190, null]}, "c": {"300 K": [-432, -239, -83, null], "600 K": [-522, -325, -145, null], "900 K": [-574, -377, -189, null]}}, "conductivity_over_relaxation_time_1e18_per_ohm_m_s": {"300 K": [0.045, 0.45, 4.4, null], "600 K": [0.044, 0.44, 4.4, null], "900 K": [0.044, 0.44, 4.3, null]}, "conductivity_over_relaxation_time_by_axis_1e18_per_ohm_m_s": {"a": {"300 K": [0.045, 0.45, 4.4, null], "600 K": [0.044, 0.44, 4.4, null], "900 K": [0.044, 0.44, 4.3, null]}, "c": {"300 K": [0.045, 0.45, 4.4, null], "600 K": [0.044, 0.44, 4.4, null], "900 K": [0.044, 0.44, 4.3, null]}}, "fermi_level_above_the_conduction_band_bottom_eV": {"300 K": [-0.06, 0.0, 0.12, null], "600 K": [-0.18, -0.06, 0.1, null], "900 K": [-0.32, -0.14, 0.07, null]}, "conductivity_mass_in_electron_masses": {"300 K": [0.63, 0.63, 0.64, null], "600 K": [0.64, 0.64, 0.64, null], "900 K": [0.64, 0.65, 0.65, null]}, "seebeck_mass_in_electron_masses": {"300 K": [0.62, 0.62, 0.63, null], "600 K": [0.63, 0.63, 0.63, null], "900 K": [0.63, 0.63, 0.63, null]}, "highest_power_factor_over_relaxation_time_1e10_W_per_m_K2_s": {"300 K": 3.3, "600 K": 9.3, "900 K": 17}, "doping_at_that_power_factor_per_cm3": {"300 K": 4e+19, "600 K": 1e+20, "900 K": 2e+20}, "seebeck_coefficient_at_that_power_factor_microvolt_per_K": {"300 K": -129, "600 K": -132, "900 K": -133}, "gap_of_these_bands_eV": 9.22}, "ground_state": {"method": "r²SCAN", "program": "dft", "energy_above_hull_meV_per_atom": 0, "magnetic_order": "none"}, "notes_on_the_results": {"notes": ["The bands are r²SCAN's, corrected by a fit to HSE06's own levels at 84 k-points. Near the edges the fit misses a point that is left out of it by about 9 meV, on average.", "The bands have a gap of 9.22 eV, against a gap of 7.79 eV in r²SCAN with spin–orbit coupling.", "Within 0.3 eV of their bottom, the conduction bands have minima at Γ (one valley). Near the valence band's top the fit misses one of HSE06's own levels by 53 meV.", "A null Seebeck coefficient at one doping is where the Fermi level would lie over 0.5 eV beyond the gap, which wasn't calculated."]}, "run_times": {"this_property": ["r²SCAN+SOC single point with band energies, 6 runs (4 atoms, 196 k-points): from 5 s (bands at 3 k-points) to 9 s (bands at 67 k-points) on 4 vCPUs, summing to 41 s.", "Gaussian-process model of a hybrid's correction to the bands, 4 runs: 1 to 2 s each on 4 vCPUs (AMD EPYC), summing to 5 s.", "HSE06+SOC single point with band energies, 3 runs (4 atoms, 108 k-points, light settings): from 13 s to 17 s (both of those: bands at 20 k-points) on 16 vCPUs (AMD EPYC), summing to 47 s.", "BoltzTraP2, band interpolation and Boltzmann transport (4 atoms, 6 bands, 236 irreducible k-points): 10 s on 4 vCPUs (AMD EPYC).", "BoltzTraP2, band interpolation and search for valleys (4 atoms, 6 bands, 236 irreducible k-points): 7 s on 4 vCPUs (AMD EPYC).", "Together these used 17 vCPU-minutes."]}}